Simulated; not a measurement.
{"formula": "BaMg3Pd", "space_group": "Pm-3m", "property": "plasma frequency and Fermi velocity", "method": {"name": "r²SCAN", "program": "The DFT code and BoltzTraP2 26.3.1", "known_error": "In our tests on 28 metals, its plasma frequencies missed the measured ones by 13% in the median and were mostly too high, most of all in the magnets Fe and FeSn, at 1.7 and 2.6 times the measured."}, "notes": ["BoltzTraP2 interpolated the bands from 385 irreducible k-points. The sums over the Fermi surface are at 300 K, without spin–orbit coupling. The plasma frequency is Drude's, unscreened. All electrons are taken to have one mean free path λ, which isn't calculated. Correlations that make electrons heavier are left out.", "These are the figures of the magnetic order that is given, and can change much with that order.", "The remaining notes are on the crystal's structure and ground state.", "r²SCAN can give a metal moments that are too large, or that the real one lacks, and can choose the wrong order."], "values": {"plasma_frequency_eV": 3.65, "rms_fermi_velocity_1e5_m_per_s": 4.97, "resistivity_times_mean_free_path_1e-16_ohm_m2": 20.6, "spin_polarisation_of_current_percent": 18}, "structure": {"cell": {"a": 5.17}, "sites": [["Ba", "1a", 0, 0, 0], ["Mg", "3c", 0, 0.5, 0.5], ["Pd", "1b", 0.5, 0.5, 0.5]], "relaxed_in": "r²SCAN", "starting_structure": "a calculated one from the Alexandria database"}, "ground_state": {"method": "r²SCAN", "program": "dft", "energy_above_hull_meV_per_atom": 30, "magnetic_order": "ferromagnetic"}, "notes_on_the_results": {"notes": ["The mean plasma frequency is 2.80 eV for the majority spin and 2.34 eV for the minority spin, which add in squares. In these sums the two spins have 0.35 and 0.22 states per eV and atom, with root-mean-square velocities of 4.86 and 5.15 × 10⁵ m/s. With one relaxation time, the current's spin polarisation is 18%, in favour of the majority spin."]}, "run_times": {"this_property": ["r²SCAN single point with band energies, 2 runs (5 atoms, 686 k-points, spin-polarised): 23 s (bands at 35 k-points) and 24 s (bands at 70 k-points) on 4 vCPUs (AMD EPYC).", "r²SCAN single point with band energies, 5 runs (5 atoms, 686 k-points, spin-polarised): from 11 s to 22 s (both of those: bands at 320 k-points) on 16 vCPUs (AMD EPYC), summing to 77 s.", "BoltzTraP2, band interpolation and Boltzmann transport, 4 runs (5 atoms): from 10 s (9 bands, 35 irreducible k-points) to 12 s (10 bands, 385 irreducible k-points) on 4 vCPUs (Intel Xeon), summing to 46 s.", "Together these used 27 vCPU-minutes."]}}